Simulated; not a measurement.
{"formula": "Zr4TiAg", "space_group": "P4/mmm", "property": "electric field gradients and quadrupole couplings", "method": {"name": "r²SCAN", "program": "dft", "known_error": "In our tests on 74 crystals, none a known magnet or with a U, 83 quadrupole couplings lay typically 10% from the measured ones, but small ones can be far off, and in four salts with nearly degenerate d orbitals Fe's Mössbauer splittings were mostly 1.6 to 3 times too large."}, "notes": ["The gradients are for atoms at rest. Vzz is the tensor's principal value of largest size. A coupling is the size of eQVzz/h, for the isotope's tabulated quadrupole moment Q (Stone, IAEA, INDC(NDS)-0833, 2021). A site's number counts its element's sites in the structure's order.", "The gradients are those of the magnetic state, whose order, uneven filling of the orbitals or slight distortion can give a site a gradient or an asymmetry that the structure's symmetry forbids. Where it makes a site's atoms differ, the largest is given. An NQR line leaves out the hyperfine field of that order, which would split it.", "The remaining notes are on the crystal's structure and ground state.", "r²SCAN can give a metal moments that are too large, or that the real one lacks, and can choose the wrong order."], "caution": "Some of these results are doubtful; see the notes after them.", "structure": {"cell": {"a": 3.315, "c": 11.678}, "sites": [["Zr", "2g", 0, 0, 0.337], ["Zr", "2h", 0.5, 0.5, 0.1585], ["Ti", "1a", 0, 0, 0], ["Ag", "1d", 0.5, 0.5, 0.5]], "relaxed_in": "r²SCAN", "starting_structure": "a calculated one from the Alexandria database"}, "values": {"sites": {"Zr1": {"Vzz_1e21_V_per_m2": 0.72, "asymmetry": 0.0, "isotope": "91Zr", "quadrupole_coupling_size_MHz": 3.06, "highest_NQR_line_MHz": 0.918}, "Zr2": {"Vzz_1e21_V_per_m2": null}, "Ti": {"Vzz_1e21_V_per_m2": 1.95, "asymmetry": 0.0, "Vzz_axis": "along c", "isotope": "49Ti", "quadrupole_coupling_size_MHz": 11.6, "highest_NQR_line_MHz": 2.49}, "Ag": {"Vzz_1e21_V_per_m2": -6.15, "asymmetry": 0.0}}}, "ground_state": {"method": "r²SCAN", "program": "dft", "energy_above_hull_meV_per_atom": 50, "magnetic_order": "antiferromagnetic"}, "notes_on_the_results": {"notes": ["In 10²¹ V/m², Vzz comes out as +0.11 (asymmetry 0.00) at Zr2. That isn't given as a value, since it changes much with the k-points.", "At Zr1 and Ag, a coarser mesh of k-points may change the gradient by up to a quarter, or by 0.04 × 10²¹ V/m² where it is small."]}, "run_times": {"this_property": ["r²SCAN single point with electric field gradients, 2 runs (12 atoms, spin-polarised): 19 s (384 k-points) and 30 s (726 k-points) on 16 vCPUs (AMD EPYC)."]}}